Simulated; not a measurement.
{"material": "amorphous SiO₂/largely crystalline HfO₂ with an oxide layer of 75% B and 25% Tm", "family": "dipole layers between amorphous silica and largely crystalline hafnia", "design": {"dopant": "Tm", "codopant": "B", "share": 75}, "added_cations_1e14_per_cm2": {"B": 5.44, "Tm": 1.81}, "method": "Learned potentials made this structure. NEP89 quenched the two films, and PET-MAD relaxed them, and then, with every mass set to 25 u, melted the middle of the stack at 5000 K, held it at 3200 K for 4.5 ps, cooled it to 1400 K in 9 ps and then to 100 K, and relaxed it. r²SCAN in our DFT code at 500 eV (PAW, Γ point, dipole correction) then relaxed it for up to 12 steps, towards 0.12 eV/Å. Atoms tagged 0 stayed where the potentials put them, and those tagged 2 moved as one body. The undoped stacks' and crystalline oxides' values were calculated beforehand in our DFT code, with the same PAW files. A threshold shift is the vacuum step of a blank, which is the same stack with a layer of HfO₂, less this stack's. The learned potential is poor for open 4f shells, so it melted Lu in place of Tm, and only the DFT relaxation tells the two apart. There Tm is trivalent, with its 4f electrons held in the core, so their levels are left out of the gap.", "check_against_measurements": "This method missed its check: for six elements, differences between mean shifts were 0.32 V off, where 0.25 was allowed and predicting no change gives 0.44. That supports a large change's direction, and not its size. The other quantities are unchecked. No measured shift was compared for B. No measured shift was compared for Tm.", "limits": "There is no silicon channel, gate metal or fixed charge, and the layer was put at the interface by hand. The potentials have no explicit long-range electrostatics. PET-MAD's energies favour large dipoles more than r²SCAN's do, so it probably exaggerates differences between layers. The slab's free faces can set its gap. The melt's height is fixed by an assumed volume for each oxide, which the added thickness mostly repeats.", "note": "This is one small glass. Its step scatters from glass to glass by 0.6 to 1.2 V, depending on the layer, so only the mean of many is a prediction. A state's shares are as our DFT code divides it among the atoms, and another division would give other shares.", "caution": "Some of these results are doubtful; see the notes after them.", "zero_of_the_shifts": "The blank only adds HfO₂ to HfO₂, which should shift nothing, yet its vacuum step lies 0.26 ± 0.05 V from that of the stack with no layer, for an unknown cause. So the zero of these shifts is unsure by about that much, and those from the blank were mostly more negative than the measured ones. This layer's mean shift is negative from the blank and positive from the stack with no layer, so the calculation doesn't show which way it moves a threshold.", "threshold_shift_of_all_cells_V": {"mean": -0.228, "standard_error": 0.086, "cells": 127, "mean_from_the_stack_with_no_layer": 0.036}, "r2SCAN": {"vacuum_step_hafnia_less_silica_eV": -0.733, "slab_gap_eV": 4.275, "highest_filled_state_shares": {"O": 0.94, "Si": 0.0, "Hf": 0.05, "B": 0.0, "Tm": 0.01}, "lowest_empty_state_shares": {"O": 0.4, "Si": 0.0, "Hf": 0.6, "B": 0.0, "Tm": 0.0}, "threshold_shift_V": -1.125, "largest_force_left_eV_per_angstrom": 0.113, "dopants": {"B": {"effective_coordination_number": 2.79, "oxygen_bond_angstrom": 1.351, "share_of_its_oxygens_on_Si": 0.19, "share_of_its_oxygens_on_Hf": 0.56}, "Tm": {"effective_coordination_number": 4.5, "oxygen_bond_angstrom": 2.148, "share_of_its_oxygens_on_Si": 0.11, "share_of_its_oxygens_on_Hf": 0.44}}, "Si_O_Si_bridges": 46, "oxygens_on_one_Si": 4, "O_O_bonds": 0}, "structure_from_the_learned_potentials": {"cell_angstrom": [10.5, 10.5, 29.0], "elements": "O O Si O Si O O O O O Si Si O O O O O O O Si O O Si O O O O O Si O O O O Si O Si O Si O O Si O O O Si O O O Si O Si Si Si Si Si O O O O O O O O O Si Si Si Si O Si O Si Hf O O O Hf Hf O O O O O O Hf Hf O O O O O O O O O O O O O O O Hf Hf O O Hf Hf O O Hf Hf O O O Hf O O Hf Hf Hf O Hf O O O O O Hf O O Hf Hf O Hf O O O O Hf Hf O O Hf Hf B Tm B O O O B Tm O O O B O O B O O O B O", "tags": "00010011011110000011101100110101000001010110010010111111110011111000000011221221212122212111122122222211211112222122112211212112221121111212111211111111111111111111", "positions_angstrom": [[3.497, 2.172, 6.336], [4.709, 10.22, 8.663], [0.591, 2.062, 8.698], [7.373, 2.518, 9.268], [2.102, 1.363, 6.346], [1.678, 7.81, 5.239], [0.914, 2.212, 10.255], [3.204, 3.392, 11.456], [9.574, 1.588, 8.355], [8.7, 0.589, 10.586], [6.912, 3.96, 9.753], [9.431, 4.879, 11.499], [5.688, 3.971, 10.789], [1.025, 2.388, 5.681], [9.637, 4.157, 6.429], [4.038, 8.484, 5.89], [7.383, 0.137, 8.305], [5.687, 0.768, 6.496], [4.627, 7.626, 10.971], [4.261, 4.576, 11.222], [10.115, 6.057, 10.592], [10.448, 8.305, 8.971], [4.491, 1.031, 9.596], [8.188, 4.463, 10.596], [1.365, 6.654, 7.619], [8.922, 6.267, 8.05], [8.157, 7.68, 10.121], [2.292, 7.757, 9.894], [2.509, 8.99, 5.996], [8.698, 9.119, 12.336], [2.26, 10.498, 5.471], [3.081, 1.002, 10.369], [4.19, 7.248, 8.267], [8.236, 1.189, 9.173], [9.948, 6.637, 5.704], [6.011, 10.142, 7.638], [7.526, 5.428, 6.01], [3.733, 7.031, 9.788], [5.747, 3.474, 6.411], [4.728, 8.032, 13.641], [4.978, 2.168, 6.951], [6.79, 7.094, 12.328], [10.298, 3.649, 12.09], [4.911, 2.234, 8.594], [9.001, 5.64, 6.558], [6.463, 9.364, 11.136], [5.216, 6.1, 6.371], [1.629, 1.094, 7.895], [0.172, 2.394, 13.133], [0.963, 3.523, 8.058], [5.135, 7.098, 12.435], [9.446, 7.046, 9.39], [5.827, 0.108, 11.933], [2.242, 2.117, 11.197], [7.568, 8.247, 11.501], [3.622, 5.438, 10.014], [4.56, 5.554, 12.506], [1.63, 1.831, 12.662], [6.573, 4.87, 8.464], [2.074, 9.091, 7.549], [7.155, 0.744, 12.738], [5.55, 1.189, 10.794], [9.672, 1.115, 12.961], [4.594, 10.376, 12.894], [8.633, 0.245, 12.149], [6.244, 4.941, 6.857], [4.938, 7.596, 6.899], [1.471, 7.997, 8.544], [6.199, 8.6, 7.171], [1.042, 6.544, 6.02], [1.518, 5.007, 5.736], [0.704, 3.779, 6.456], [9.82, 3.888, 19.471], [1.102, 10.417, 20.159], [6.357, 6.499, 21.946], [9.857, 3.976, 21.756], [7.965, 1.165, 18.273], [8.106, 5.383, 22.238], [8.102, 9.262, 23.692], [8.125, 10.375, 20.092], [6.356, 3.974, 21.754], [8.183, 2.621, 19.778], [2.856, 6.498, 21.948], [6.354, 4.804, 17.982], [4.606, 5.384, 22.238], [1.105, 0.136, 22.224], [8.109, 6.824, 23.758], [3.82, 2.215, 19.443], [9.855, 1.255, 21.938], [1.097, 3.029, 18.724], [0.982, 4.833, 16.429], [0.7, 0.012, 16.066], [9.321, 2.778, 17.623], [4.604, 9.263, 23.696], [4.606, 6.823, 23.761], [8.495, 8.034, 18.987], [6.353, 9.226, 21.743], [4.604, 4.01, 23.707], [9.856, 6.501, 21.936], [4.604, 1.568, 23.753], [9.856, 9.229, 21.741], [6.357, 7.973, 23.329], [4.7, 6.456, 18.307], [4.749, 0.092, 20.01], [2.856, 9.224, 21.742], [0.551, 2.989, 16.595], [6.45, 3.794, 19.677], [9.236, 9.19, 15.923], [6.658, 9.91, 17.988], [1.105, 5.384, 22.237], [9.856, 7.971, 23.323], [1.107, 4.01, 23.709], [1.105, 1.567, 23.755], [8.063, 5.098, 20.062], [2.856, 7.972, 23.329], [2.855, 1.25, 21.937], [7.747, 0.986, 16.278], [2.268, 9.14, 16.292], [9.856, 2.717, 23.336], [6.356, 2.716, 23.335], [4.364, 8.1, 19.506], [2.673, 9.21, 19.504], [8.104, 4.009, 23.711], [5.839, 9.893, 14.814], [2.854, 3.974, 21.753], [4.643, 4.946, 20.092], [8.578, 7.025, 16.28], [4.604, 0.134, 22.222], [1.101, 6.822, 23.759], [6.355, 1.251, 21.94], [9.934, 9.252, 19.648], [2.729, 3.864, 19.643], [8.105, 1.567, 23.757], [1.271, 6.198, 17.845], [0.473, 7.66, 16.411], [6.398, 6.932, 19.431], [1.117, 5.158, 20.097], [1.104, 9.262, 23.695], [7.846, 6.27, 18.147], [8.105, 0.137, 22.223], [5.994, 7.211, 16.971], [3.044, 5.133, 18.143], [6.411, 8.896, 19.646], [2.856, 2.716, 23.332], [8.009, 4.498, 13.607], [6.566, 1.499, 14.787], [3.638, 2.244, 15.985], [1.027, 8.004, 19.166], [3.451, 9.588, 14.877], [9.689, 10.423, 17.921], [9.643, 7.849, 16.181], [7.0, 8.889, 16.202], [2.449, 2.203, 16.347], [6.013, 1.848, 18.853], [0.062, 2.839, 14.643], [4.63, 9.45, 14.082], [2.875, 10.148, 17.826], [9.773, 5.53, 18.27], [10.056, 10.129, 16.605], [8.73, 5.369, 12.971], [7.336, 3.597, 14.126], [4.831, 2.328, 15.623], [4.835, 1.339, 19.39], [2.923, 7.458, 17.297]]}, "structure_after_r2SCAN": {"cell_angstrom": [10.5, 10.5, 29.0], "elements": "O O Si O Si O O O O O Si Si O O O O O O O Si O O Si O O O O O Si O O O O Si O Si O Si O O Si O O O Si O O O Si O Si Si Si Si Si O O O O O O O O O Si Si Si Si O Si O Si Hf O O O Hf Hf O O O O O O Hf Hf O O O O O O O O O O O O O O O Hf Hf O O Hf Hf O O Hf Hf O O O Hf O O Hf Hf Hf O Hf O O O O O Hf O O Hf Hf O Hf O O O O Hf Hf O O Hf Hf B Tm B O O O B Tm O O O B O O B O O O B O", "tags": "00010011011110000011101100110101000001010110010010111111110011111000000011221221212122212111122122222211211112222122112211212112221121111212111211111111111111111111", "positions_angstrom": [[3.497, 2.172, 6.336], [4.709, 10.22, 8.663], [0.591, 2.062, 8.698], [7.396, 2.534, 9.294], [2.102, 1.363, 6.346], [1.678, 7.81, 5.239], [0.932, 2.213, 10.248], [3.196, 3.412, 11.477], [9.574, 1.588, 8.355], [8.719, 0.586, 10.582], [6.91, 3.974, 9.772], [9.46, 4.885, 11.485], [5.669, 3.974, 10.786], [1.025, 2.388, 5.681], [9.637, 4.157, 6.429], [4.038, 8.484, 5.89], [7.383, 0.137, 8.305], [5.687, 0.768, 6.496], [4.633, 7.639, 10.976], [4.253, 4.598, 11.236], [10.152, 6.029, 10.544], [10.448, 8.305, 8.971], [4.504, 1.032, 9.601], [8.159, 4.51, 10.64], [1.365, 6.654, 7.619], [8.922, 6.267, 8.05], [8.181, 7.673, 10.139], [2.298, 7.769, 9.89], [2.509, 8.99, 5.996], [8.712, 9.127, 12.347], [2.26, 10.498, 5.471], [3.101, 1.017, 10.382], [4.19, 7.248, 8.267], [8.236, 1.189, 9.173], [9.948, 6.637, 5.704], [6.011, 10.142, 7.638], [7.526, 5.428, 6.01], [3.738, 7.043, 9.795], [5.747, 3.474, 6.411], [4.8, 8.081, 13.648], [4.978, 2.168, 6.951], [6.804, 7.082, 12.315], [10.277, 3.624, 12.079], [4.911, 2.234, 8.594], [9.001, 5.64, 6.558], [6.482, 9.367, 11.148], [5.216, 6.1, 6.371], [1.629, 1.094, 7.895], [0.19, 2.399, 13.151], [0.963, 3.523, 8.058], [5.149, 7.12, 12.447], [9.458, 7.04, 9.387], [5.848, 0.118, 11.936], [2.25, 2.126, 11.205], [7.586, 8.249, 11.512], [3.615, 5.453, 10.023], [4.559, 5.579, 12.514], [1.634, 1.82, 12.66], [6.573, 4.87, 8.464], [2.074, 9.091, 7.549], [7.179, 0.768, 12.724], [5.582, 1.182, 10.778], [9.684, 1.119, 12.984], [4.607, 10.406, 12.885], [8.656, 0.253, 12.15], [6.244, 4.941, 6.857], [4.938, 7.596, 6.899], [1.471, 7.997, 8.544], [6.199, 8.6, 7.171], [1.042, 6.544, 6.02], [1.518, 5.007, 5.736], [0.704, 3.779, 6.456], [9.869, 4.004, 19.497], [1.142, 10.531, 20.192], [6.402, 6.61, 21.986], [9.902, 4.087, 21.796], [8.013, 1.275, 18.318], [8.152, 5.494, 22.278], [8.148, 9.374, 23.732], [8.18, 10.502, 20.126], [6.402, 4.085, 21.794], [8.228, 2.746, 19.801], [2.902, 6.609, 21.987], [6.402, 4.915, 18.023], [4.651, 5.495, 22.278], [1.15, 0.247, 22.264], [8.155, 6.935, 23.798], [3.926, 2.379, 19.535], [9.901, 1.366, 21.978], [1.167, 3.153, 18.742], [1.02, 4.916, 16.447], [0.754, 0.18, 16.124], [9.398, 2.871, 17.648], [4.649, 9.374, 23.735], [4.652, 6.934, 23.801], [8.546, 8.139, 19.041], [6.399, 9.338, 21.782], [4.65, 4.121, 23.747], [9.902, 6.612, 21.976], [4.65, 1.679, 23.792], [9.902, 9.341, 21.78], [6.402, 8.084, 23.368], [4.744, 6.585, 18.334], [4.8, 0.216, 20.044], [2.902, 9.335, 21.781], [0.626, 3.063, 16.628], [6.481, 3.909, 19.713], [9.303, 9.332, 15.927], [6.708, 10.018, 18.041], [1.15, 5.495, 22.276], [9.902, 8.082, 23.363], [1.152, 4.121, 23.748], [1.151, 1.678, 23.794], [8.102, 5.212, 20.086], [2.902, 8.084, 23.369], [2.901, 1.362, 21.976], [7.759, 1.08, 16.307], [2.307, 9.249, 16.329], [9.902, 2.828, 23.376], [6.401, 2.827, 23.374], [4.404, 8.224, 19.538], [2.714, 9.339, 19.54], [8.15, 4.12, 23.75], [5.86, 9.991, 14.826], [2.9, 4.085, 21.793], [4.681, 5.092, 20.126], [8.636, 7.172, 16.312], [4.65, 0.246, 22.262], [1.147, 6.934, 23.798], [6.401, 1.362, 21.98], [9.979, 9.363, 19.69], [2.786, 4.002, 19.683], [8.151, 1.679, 23.796], [1.314, 6.296, 17.846], [0.528, 7.791, 16.432], [6.435, 7.049, 19.468], [1.16, 5.264, 20.135], [1.15, 9.373, 23.734], [7.889, 6.393, 18.188], [8.151, 0.248, 22.263], [6.058, 7.334, 17.01], [3.086, 5.26, 18.169], [6.442, 9.012, 19.693], [2.901, 2.828, 23.372], [8.155, 4.597, 13.628], [6.625, 1.597, 14.769], [3.734, 2.478, 15.915], [1.075, 8.132, 19.178], [3.479, 9.619, 14.882], [9.72, 10.518, 17.95], [9.701, 7.991, 16.2], [7.058, 9.02, 16.239], [2.578, 2.377, 16.367], [6.073, 1.953, 18.872], [0.125, 2.878, 14.65], [4.665, 9.51, 14.101], [2.941, 10.256, 17.851], [9.826, 5.645, 18.302], [10.103, 10.269, 16.633], [8.851, 5.467, 12.962], [7.507, 3.671, 14.13], [4.895, 2.591, 15.456], [4.903, 1.464, 19.437], [2.969, 7.578, 17.315]]}, "notes_on_the_results": {"known_limit": "Where our DFT code holds a lanthanide's 4f shell in the core, it uses pslibrary's PAW files with an added f projector. That projector was set by agreement with VASP, so a repeat in VASP isn't wholly independent. "}, "run_times": ["melt and quench of 2 cells with the learned potential PET-MAD, 64 runs (164 atoms): 2,099 to 4,952 s each on 4 vCPUs (AMD EPYC, Intel Xeon).", "r²SCAN relaxation in our DFT code, 128 runs (164 atoms): 104 to 811 s each on 16 vCPUs (AMD EPYC, Intel Xeon).", "HSE06 single point in our DFT code, 4 runs (164 atoms): 453 to 1,046 s each on 16 vCPUs (AMD EPYC, Intel Xeon)."]}